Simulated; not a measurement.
{"material": "amorphous SiO₂/largely crystalline HfO₂ with an oxide layer of 50% Mg and 50% Sc", "family": "dipole layers between amorphous silica and largely crystalline hafnia", "design": {"dopant": "Sc", "codopant": "Mg", "share": 50}, "added_cations_1e14_per_cm2": {"Mg": 3.63, "Sc": 3.63}, "method": "Learned potentials made this structure. NEP89 quenched the two films, and PET-MAD relaxed them, and then, with every mass set to 25 u, melted the middle of the stack at 5000 K, held it at 3200 K for 4.5 ps, cooled it to 1400 K in 9 ps and then to 100 K, and relaxed it. r²SCAN at 500 eV (PAW, Γ point, dipole correction) then relaxed it for up to 12 steps, towards 0.12 eV/Å. Atoms tagged 0 stayed where the potentials put them, and those tagged 2 moved as one body. The undoped stacks' and crystalline oxides' values were calculated beforehand in the DFT code, with the same PAW files. A threshold shift is the vacuum step of a blank, which is the same stack with a layer of HfO₂, less this stack's.", "check_against_measurements": "This method missed its check: for six elements, differences between mean shifts were 0.32 V off, where 0.25 was allowed and predicting no change gives 0.44. That supports a large change's direction, and not its size. The other quantities are unchecked. Measured with Sc alone, in other stacks: −0.05 V for a whole film of its oxide, with fixed charge taken out (Adachi et al., ECS Transactions 11(4), 157, 2007).", "limits": "There is no silicon channel, gate metal or fixed charge, and the layer was put at the interface by hand. The potentials have no explicit long-range electrostatics. PET-MAD's energies favour large dipoles more than r²SCAN's do, so it probably exaggerates differences between layers. The slab's free faces can set its gap. The melt's height is fixed by an assumed volume for each oxide, which the added thickness mostly repeats.", "note": "This is one small glass. Its step scatters from glass to glass by 0.6 to 1.2 V, depending on the layer, so only the mean of many is a prediction. A state's shares are as the DFT code divides it among the atoms, and another division would give other shares.", "zero_of_the_shifts": "The blank only adds HfO₂ to HfO₂, which should shift nothing, yet its vacuum step lies 0.26 ± 0.05 V from that of the stack with no layer, for an unknown cause. So the zero of these shifts is unsure by about that much, and those from the blank were mostly more negative than the measured ones.", "threshold_shift_of_all_cells_V": {"mean": -0.277, "standard_error": 0.072, "cells": 128, "mean_from_the_stack_with_no_layer": -0.012}, "r2SCAN": {"vacuum_step_hafnia_less_silica_eV": -1.24, "slab_gap_eV": 4.083, "highest_filled_state_shares": {"O": 0.95, "Si": 0.04, "Hf": 0.0, "Sc": 0.0, "Mg": 0.01}, "lowest_empty_state_shares": {"O": 0.4, "Si": 0.0, "Hf": 0.59, "Sc": 0.0, "Mg": 0.0}, "threshold_shift_V": -0.462, "largest_force_left_eV_per_angstrom": 0.062, "dopants": {"Mg": {"effective_coordination_number": 4.04, "oxygen_bond_angstrom": 2.003, "share_of_its_oxygens_on_Si": 0.73, "share_of_its_oxygens_on_Hf": 0.27}, "Sc": {"effective_coordination_number": 5.45, "oxygen_bond_angstrom": 2.108, "share_of_its_oxygens_on_Si": 0.33, "share_of_its_oxygens_on_Hf": 0.56}}, "Si_O_Si_bridges": 41, "oxygens_on_one_Si": 14, "O_O_bonds": 0}, "structure_from_the_learned_potentials": {"cell_angstrom": [10.5, 10.5, 28.0], "elements": "O O O O O Si Si Si Si O Si Si O O O O O O O O Si Si O O Si Si O O O O Si O O Si Si O O Si O O Si Si Si Si O Si O O O O O O Si Si O O O Si O O O O O Si O O O O O Si O O Hf O Hf Hf Hf Hf O O O O O O O O O O O Hf O O O O O O O O O O O O O O Hf Hf Hf O O O O O Hf Hf Hf O O O O O Hf Hf Hf Hf Hf Hf O Hf O Hf Hf O O O O O Hf Hf O O Hf O O O O O Sc O Sc O Mg O Mg Mg O O Sc O O O Mg Sc", "tags": "011010011110010011100101011000111100001111111011100001110000000000111001221111211121211221222121121212211212212121211212122122221122111121222112111111111111111111", "positions_angstrom": [[1.5, 6.109, 8.473], [9.423, 1.58, 11.945], [10.374, 9.696, 11.581], [9.453, 1.032, 5.146], [2.005, 7.927, 11.644], [4.208, 8.184, 6.151], [9.647, 2.476, 5.941], [0.363, 8.169, 11.503], [8.274, 9.708, 15.643], [3.898, 9.304, 10.538], [8.178, 4.683, 9.314], [3.072, 6.487, 8.34], [7.533, 4.379, 7.843], [8.973, 4.108, 12.598], [8.498, 3.562, 5.528], [2.8, 2.696, 7.465], [2.144, 1.434, 9.763], [0.705, 3.255, 11.122], [7.503, 6.655, 13.133], [9.347, 2.106, 7.504], [7.524, 4.675, 6.256], [9.572, 3.122, 11.497], [7.769, 8.031, 7.585], [3.473, 2.94, 11.293], [6.704, 9.218, 7.615], [0.02, 6.64, 8.771], [10.116, 7.33, 12.664], [3.265, 4.152, 5.381], [8.193, 6.123, 5.872], [9.105, 8.671, 5.345], [1.98, 2.247, 11.204], [9.233, 6.176, 14.953], [9.077, 0.402, 9.651], [5.018, 2.437, 11.512], [9.963, 10.041, 5.658], [0.976, 9.902, 5.138], [5.645, 8.907, 6.43], [2.952, 1.328, 8.33], [5.351, 0.925, 10.94], [1.926, 1.496, 12.664], [8.914, 7.229, 13.77], [3.516, 7.821, 11.071], [9.041, 0.144, 11.292], [5.308, 3.352, 14.228], [9.598, 5.392, 9.054], [2.338, 2.895, 5.909], [7.693, 10.114, 11.945], [3.662, 6.666, 9.822], [7.191, 5.639, 10.168], [3.351, 7.867, 7.504], [0.69, 3.065, 5.777], [9.98, 10.101, 7.28], [4.397, 5.188, 6.019], [4.968, 10.3, 9.81], [5.98, 9.257, 9.093], [5.778, 4.781, 13.579], [5.934, 4.643, 5.816], [2.359, 10.478, 5.753], [3.961, 5.355, 7.588], [3.424, 9.337, 5.331], [2.252, 0.192, 7.386], [2.692, 1.472, 5.159], [4.458, 0.77, 8.594], [8.807, 7.499, 6.478], [10.143, 7.243, 7.341], [4.354, 6.725, 5.404], [0.007, 7.655, 10.005], [8.636, 3.356, 10.138], [5.826, 3.728, 11.062], [9.003, 0.622, 8.061], [7.481, 0.161, 7.632], [4.649, 7.019, 11.89], [4.188, 5.013, 22.433], [5.338, 3.262, 22.858], [8.629, 8.553, 18.759], [2.205, 1.775, 14.592], [0.6, 6.707, 17.638], [0.745, 10.096, 17.138], [0.088, 3.272, 22.862], [9.624, 6.722, 19.079], [4.661, 5.021, 17.119], [1.803, 3.42, 19.133], [2.896, 3.27, 22.808], [4.904, 9.075, 13.952], [5.659, 5.014, 21.044], [9.624, 3.01, 18.504], [10.009, 5.053, 17.263], [5.658, 8.515, 21.041], [0.085, 10.271, 22.857], [5.914, 10.4, 17.4], [8.143, 10.269, 22.807], [8.185, 8.519, 20.85], [5.659, 1.517, 21.039], [4.551, 1.416, 17.048], [2.893, 10.267, 22.804], [7.143, 1.528, 17.39], [2.044, 5.084, 17.074], [2.937, 1.522, 20.849], [1.64, 1.52, 17.373], [2.936, 8.521, 20.845], [9.695, 10.37, 18.73], [5.335, 10.266, 22.854], [5.333, 6.764, 22.856], [7.264, 5.008, 17.214], [5.844, 6.679, 17.455], [1.524, 10.272, 21.331], [3.233, 1.464, 18.683], [8.187, 5.018, 20.852], [0.084, 6.768, 22.858], [7.6, 8.935, 17.016], [8.142, 6.772, 22.807], [6.898, 10.493, 15.268], [6.777, 3.266, 21.332], [8.436, 1.441, 18.835], [1.527, 3.272, 21.333], [1.855, 10.123, 19.076], [7.106, 6.89, 19.059], [8.188, 1.521, 20.851], [7.08, 10.18, 19.199], [8.145, 3.269, 22.809], [3.31, 4.96, 18.77], [4.186, 8.515, 22.43], [9.436, 8.518, 22.435], [8.54, 4.924, 18.735], [6.773, 6.765, 21.333], [9.439, 5.018, 22.436], [2.892, 6.77, 22.8], [4.191, 1.515, 22.433], [1.832, 6.739, 19.209], [0.745, 3.411, 17.305], [6.774, 10.267, 21.332], [0.408, 8.521, 21.045], [4.412, 10.265, 18.934], [7.141, 3.329, 19.243], [9.584, 0.103, 16.035], [4.332, 3.202, 18.918], [9.44, 1.521, 22.436], [3.309, 8.547, 18.746], [0.409, 1.524, 21.045], [2.937, 5.016, 20.847], [1.522, 6.77, 21.329], [2.094, 8.352, 17.072], [3.711, 3.316, 14.708], [0.408, 5.02, 21.043], [6.347, 3.259, 15.443], [10.096, 8.358, 17.255], [5.884, 3.177, 17.48], [3.588, 6.858, 14.786], [7.523, 5.181, 15.109], [4.784, 8.578, 17.038], [7.333, 4.915, 12.058], [6.352, 6.73, 15.539], [5.259, 5.558, 10.499], [6.352, 10.388, 13.342], [0.892, 2.959, 15.328], [8.662, 8.698, 14.444], [3.476, 8.742, 15.323], [5.375, 2.106, 13.125], [4.348, 6.774, 18.928], [2.098, 10.405, 15.346], [3.358, 5.128, 15.581], [5.411, 7.119, 13.771]]}, "structure_after_r2SCAN": {"cell_angstrom": [10.5, 10.5, 28.0], "elements": "O O O O O Si Si Si Si O Si Si O O O O O O O O Si Si O O Si Si O O O O Si O O Si Si O O Si O O Si Si Si Si O Si O O O O O O Si Si O O O Si O O O O O Si O O O O O Si O O Hf O Hf Hf Hf Hf O O O O O O O O O O O Hf O O O O O O O O O O O O O O Hf Hf Hf O O O O O Hf Hf Hf O O O O O Hf Hf Hf Hf Hf Hf O Hf O Hf Hf O O O O O Hf Hf O O Hf O O O O O Sc O Sc O Mg O Mg Mg O O Sc O O O Mg Sc", "tags": "011010011110010011100101011000111100001111111011100001110000000000111001221111211121211221222121121212211212212121211212122122221122111121222112111111111111111111", "positions_angstrom": [[1.5, 6.109, 8.473], [9.49, 1.555, 11.956], [10.577, 9.742, 11.53], [9.453, 1.032, 5.146], [2.172, 7.936, 11.577], [4.208, 8.184, 6.151], [9.647, 2.476, 5.941], [0.565, 8.219, 11.391], [8.848, 9.671, 15.469], [3.99, 9.339, 10.556], [8.218, 4.718, 9.299], [3.072, 6.487, 8.34], [7.533, 4.379, 7.843], [9.001, 4.0, 12.789], [8.498, 3.562, 5.528], [2.8, 2.696, 7.465], [2.171, 1.457, 9.776], [0.801, 3.242, 11.254], [7.862, 6.594, 12.957], [9.347, 2.106, 7.504], [7.524, 4.675, 6.256], [9.67, 3.114, 11.616], [7.769, 8.031, 7.585], [3.606, 2.915, 11.27], [6.704, 9.218, 7.615], [0.044, 6.675, 8.761], [10.396, 7.245, 12.465], [3.265, 4.152, 5.381], [8.193, 6.123, 5.872], [9.105, 8.671, 5.345], [2.098, 2.234, 11.241], [9.655, 6.117, 14.759], [9.168, 0.446, 9.637], [5.164, 2.424, 11.423], [9.963, 10.041, 5.658], [0.976, 9.902, 5.138], [5.645, 8.907, 6.43], [2.952, 1.328, 8.33], [5.521, 0.94, 10.839], [2.153, 1.453, 12.674], [9.263, 7.169, 13.61], [3.681, 7.828, 11.037], [9.201, 0.121, 11.252], [5.676, 3.298, 14.113], [9.636, 5.422, 9.059], [2.338, 2.895, 5.909], [7.879, 10.007, 11.857], [3.73, 6.675, 9.792], [7.235, 5.701, 10.113], [3.351, 7.867, 7.504], [0.69, 3.065, 5.777], [9.98, 10.101, 7.28], [4.397, 5.188, 6.019], [5.029, 10.312, 9.782], [5.999, 9.232, 9.08], [6.028, 4.747, 13.452], [5.934, 4.643, 5.816], [2.359, 10.478, 5.753], [3.961, 5.355, 7.588], [3.424, 9.337, 5.331], [2.252, 0.192, 7.386], [2.692, 1.472, 5.159], [4.458, 0.77, 8.594], [8.807, 7.499, 6.478], [10.143, 7.243, 7.341], [4.354, 6.725, 5.404], [0.112, 7.776, 9.904], [8.702, 3.494, 10.293], [5.935, 3.715, 10.925], [9.003, 0.622, 8.061], [7.481, 0.161, 7.632], [4.84, 7.028, 11.814], [4.962, 4.99, 22.259], [6.112, 3.24, 22.684], [9.327, 8.532, 18.577], [2.591, 1.742, 14.58], [1.297, 6.699, 17.527], [1.377, 10.06, 16.97], [0.862, 3.249, 22.688], [10.359, 6.729, 18.959], [5.315, 5.001, 16.933], [2.538, 3.347, 18.959], [3.67, 3.247, 22.635], [5.39, 9.091, 13.843], [6.433, 4.991, 20.87], [10.315, 3.002, 18.343], [10.674, 5.082, 17.109], [6.432, 8.492, 20.868], [0.859, 10.248, 22.683], [6.586, 10.377, 17.252], [8.917, 10.247, 22.633], [8.959, 8.496, 20.676], [6.433, 1.494, 20.865], [5.218, 1.368, 16.879], [3.667, 10.244, 22.63], [7.814, 1.519, 17.224], [2.703, 5.067, 16.936], [3.711, 1.499, 20.675], [2.371, 1.538, 17.065], [3.71, 8.498, 20.671], [10.392, 10.371, 18.531], [6.109, 10.243, 22.68], [6.107, 6.741, 22.683], [7.914, 4.939, 16.984], [6.535, 6.649, 17.236], [2.298, 10.249, 21.157], [3.916, 1.454, 18.488], [8.96, 4.995, 20.678], [0.858, 6.745, 22.684], [8.239, 8.866, 16.849], [8.915, 6.749, 22.634], [7.456, 10.468, 15.164], [7.551, 3.243, 21.158], [9.12, 1.44, 18.655], [2.301, 3.249, 21.16], [2.574, 10.159, 18.888], [7.855, 6.824, 18.846], [8.962, 1.498, 20.677], [7.812, 10.156, 19.027], [8.919, 3.246, 22.635], [4.024, 4.941, 18.594], [4.96, 8.492, 22.256], [10.21, 8.496, 22.261], [9.194, 4.95, 18.53], [7.547, 6.743, 21.159], [10.213, 4.995, 22.262], [3.666, 6.748, 22.626], [4.965, 1.493, 22.259], [2.584, 6.711, 19.056], [1.389, 3.42, 17.168], [7.548, 10.244, 21.158], [1.182, 8.498, 20.871], [5.125, 10.256, 18.8], [7.863, 3.317, 19.066], [10.184, 0.024, 15.842], [5.056, 3.181, 18.74], [10.214, 1.498, 22.262], [4.039, 8.532, 18.585], [1.183, 1.502, 20.872], [3.711, 4.993, 20.673], [2.296, 6.747, 21.155], [2.752, 8.342, 16.967], [4.117, 3.251, 14.682], [1.181, 4.997, 20.869], [6.821, 3.171, 15.221], [10.762, 8.32, 17.076], [6.556, 3.16, 17.301], [4.103, 6.882, 14.678], [8.038, 5.02, 14.804], [5.442, 8.568, 16.884], [7.476, 4.847, 11.919], [6.87, 6.633, 15.309], [5.321, 5.545, 10.439], [6.722, 10.449, 13.316], [1.266, 2.952, 15.218], [9.115, 8.654, 14.25], [4.015, 8.742, 15.23], [5.658, 2.069, 13.0], [5.086, 6.752, 18.747], [2.588, 10.308, 15.185], [3.972, 5.144, 15.426], [5.866, 7.148, 13.606]]}, "run_times": ["melt and quench of 2 cells with the learned potential PET-MAD, 64 runs (162 atoms): 2,001 to 4,975 s each on 4 vCPUs (AMD EPYC, Intel Xeon).", "r²SCAN relaxation, 128 runs (162 atoms): 108 to 693 s each on 16 vCPUs (AMD EPYC, Intel Xeon).", "HSE06 single point, 4 runs (162 atoms): 415 to 692 s each on 16 vCPUs (AMD EPYC)."]}